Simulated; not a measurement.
{"formula": "Zr6CrBi2", "space_group": "P-62m", "property": "magnetic ground state among collinear orders", "method": {"name": "r²SCAN", "program": "dft", "known_error": "On metals of V to Ni other than oxides and halides in our tests, it told rightly whether a magnet has a net moment or is an antiferromagnet in 82 of 96, made strong magnets' net moments 14% too large on average, and gave moments to 13 of 22 that have no magnetic order. Its competing phases and elements may have used any of our builds. Put on one zero, their energies agreed within 0.13 meV per atom in nine of ten, but about one magnetic run in fifty ended in another state."}, "notes": ["The moments are spins alone, and a site's is that within a sphere whose radius is about 0.4 of its atom's shortest bond.", "The values with spin–orbit coupling rest on a further run, with no atom moved and the spins started along c. All the others leave it out.", "The polarisation is averaged over about 0.1 eV.", "Moments that are too large can reverse the polarisation's sign, as they do in iron.", "r²SCAN puts the magnetic metals Cr, Fe and Co too low in energy beside many of their compounds, so one that has been made can seem unstable, most of all where that element is among its competing phases.", "In our tests r²SCAN made most magnetic metals' net moments too large, a few by over half. A weak moment can be several times too large, and even a large one may not be real."], "caution": "Some of these results are doubtful; see the notes after them.", "values": {"magnetic_order": "ferromagnetic", "kind_of_order_is_decided_in_this_method": false, "net_moment_μB_per_formula_unit": 2.83, "magnetisation_T": 0.16, "site_moments_μB": {"Cr": 2.72}, "spin_polarisation_at_fermi_level_percent": 21, "with_spin_orbit": {"sizes_of_spin_moments_μB": {"Cr": 2.7}, "net_spin_moment_μB_per_formula_unit": 2.88}, "without_it_on_the_same_k_points": {"sizes_of_spin_moments_μB": {"Cr": 2.71}, "net_spin_moment_μB_per_formula_unit": 2.88}, "list_of_orders": [{"order": "parallel spins", "energy_meV_per_magnetic_atom": 0}, {"order": "spins opposed in none of the Cr–Cr pairs at 3.83 Å and 2/3 at 7.87 Å", "energy_meV_per_magnetic_atom": 10.0}, {"order": "spins opposed in half of the Cr–Cr pairs at 3.83 Å and none at 7.87 Å", "energy_meV_per_magnetic_atom": 57}, {"order": "spins opposed in all of the Cr–Cr pairs at 3.83 Å and 2/3 at 7.87 Å", "energy_meV_per_magnetic_atom": 92}]}, "structure": {"cell": {"a": 7.868, "c": 3.831}, "sites": [["Zr", "3f", 0.3942, 0, 0], ["Zr", "3g", 0.7606, 0, 0.5], ["Cr", "1a", 0, 0, 0], ["Bi", "2d", "1/3", "2/3", 0.5]], "relaxed_in": "r²SCAN", "starting_structure": "a calculated one from the Open Quantum Materials Database"}, "ground_state": {"method": "r²SCAN", "program": "dft", "energy_above_hull_meV_per_atom": 4}, "notes_on_the_results": {"notes": ["By their coarse meshes of k-points, the list's energies can be several meV off.", "The magnetic order is undecided, since the lowest states are too close to rank with confidence. One of them has opposed spins and no net moment, and the values are for another.", "This is the lowest state found from six collinear starts. The list's distances and energies, per Cr, are from rougher runs with fewer k-points, on the structure relaxed from parallel spins. With the two compared states relaxed and with the full k-points, the best other state lies 3.9 meV per Cr higher. The list leaves out further states, from +92 up."]}}